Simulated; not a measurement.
{"formula": "C15H13Cl3N3NdO", "space_group": "P-1", "property": "Bader charges", "method": {"name": "r²SCAN+rVV10, with Bader's analysis of the density", "program": "our DFT code", "known_error": "In our tests on ten compounds of lanthanides with 4f in the core, our DFT code's charge on the lanthanide was 0.03 to 0.08 e higher than VASP's, and no other element's differed by more."}, "notes": ["Sites are numbered by element in the order of the structure's list, and are given only where an element's atoms differ by 0.05 e or more.", "A Bader charge is not an oxidation state: in a salt it's usually smaller, and in an alloy it also counts how the atoms share the space.", "Our own script averages the atoms' charges, and gives any maximum of the density on a bond between two like atoms of a non-metal or metalloid to those atoms.", "The remaining notes are on the crystal's structure and ground state.", "Nd is calculated as trivalent, with its 4f electrons held in the core, so their moment and levels are left out. Its PAW file is pslibrary's, regenerated with an added f projector that was set by agreement with VASP.", "The gap in r²SCAN+rVV10 is usually too narrow, but the 4f levels that are left out, above all Pr's and Tb's, can really lie inside a wide gap, and make the real one narrower still."], "structure": {"cell": {"a": 9.702, "b": 9.798, "c": 10.178, "alpha": 94.22, "beta": 109.53, "gamma": 113.79}, "sites": [["N", "2i", 0.1299, 0.3594, 0.2104], ["N", "2i", 0.2049, 0.7519, 0.8891], ["N", "2i", 0.3353, 0.8083, 0.6898], ["H", "2i", 0.0459, 0.3021, 0.8561], ["H", "2i", 0.0423, 0.9188, 0.395], ["H", "2i", 0.1681, 0.0348, 0.5374], ["H", "2i", 0.162, 0.6847, 0.1967], ["H", "2i", 0.2002, 0.0444, 0.2146], ["H", "2i", 0.308, 0.8148, 0.4818], ["H", "2i", 0.3425, 0.3913, 0.9453], ["H", "2i", 0.309, 0.0907, 0.0268], ["H", "2i", 0.3583, 0.4376, 0.3737], ["H", "2i", 0.3951, 0.0946, 0.4674], ["H", "2i", 0.4077, 0.1654, 0.8926], ["H", "2i", 0.4599, 0.7608, 0.2762], ["H", "2i", 0.5079, 0.4729, 0.2153], ["Nd", "2i", 0.0274, 0.7258, 0.6232], ["C", "2i", 0.0429, 0.3266, 0.0675], ["C", "2i", 0.1172, 0.335, 0.9704], ["C", "2i", 0.1341, 0.7173, 0.9833], ["C", "2i", 0.2225, 0.7188, 0.124], ["C", "2i", 0.2852, 0.3859, 0.0212], ["C", "2i", 0.2925, 0.4113, 0.2583], ["C", "2i", 0.3307, 0.0851, 0.2418], ["C", "2i", 0.3666, 0.7937, 0.9328], ["C", "2i", 0.3757, 0.4284, 0.1681], ["C", "2i", 0.3881, 0.7606, 0.1684], ["C", "2i", 0.3926, 0.1128, 0.1367], ["C", "2i", 0.3965, 0.8356, 0.5892], ["C", "2i", 0.4392, 0.8315, 0.8259], ["C", "2i", 0.4384, 0.1128, 0.3821], ["C", "2i", 0.4622, 0.8, 0.0727], ["O", "2i", 0.1208, 0.9265, 0.4893], ["Cl", "2i", 0.0036, 0.5723, 0.3585], ["Cl", "2i", 0.0871, 1.0051, 0.7799], ["Cl", "2i", 0.2676, 0.2909, 0.5598]], "relaxed_in": "r²SCAN+rVV10", "starting_structure": "a measured one from the Crystallography Open Database"}, "values": {"mean_charges_e": {"N": -1.34, "H": 0.18, "Nd": 2.2, "C": 0.2, "O": -1.25, "Cl": -0.76}, "charges_of_unlike_sites_e": {"H1": 0.1, "H2": 0.62, "H3": 0.61, "H4": 0.1, "H5": 0.11, "H6": 0.1, "H7": 0.07, "H8": 0.11, "H9": 0.1, "H10": 0.09, "H11": 0.11, "H12": 0.09, "H13": 0.1, "C1": 0.53, "C2": -0.01, "C3": 0.55, "C4": -0.03, "C5": -0.02, "C6": 0.54, "C7": -0.03, "C8": 0.54, "C9": -0.02, "C10": -0.01, "C11": -0.03, "C12": 0.53, "C13": 0.52, "C14": -0.02, "C15": -0.03}, "mean_basin_volumes_Å3": {"N": 13.6, "H": 5.5, "Nd": 17.3, "C": 10.2, "O": 16.5, "Cl": 32.8}}, "ground_state": {"method": "r²SCAN+rVV10", "program": "our DFT code", "energy_above_hull_meV_per_atom": 191, "magnetic_order_without_4f_moments": "none"}, "run_times": {"this_property": ["Our DFT code, r²SCAN+rVV10 single point with Bader charges (72 atoms, 60 k-points): 73 s on 16 vCPUs (Intel Xeon)."]}}